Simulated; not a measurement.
{"formula": "MgIn2S4", "space_group": "P-1", "property": "band gap", "method": {"name": "HSE06, without phonons or spin–orbit coupling, but for the values that name the coupling", "program": "dft", "known_error": "In our tests on 150 semiconductors to which it gave 1 to 4 eV, HSE06 missed the measured gap by 0.3 eV on average, and was up to about 1 eV too narrow in ionic ones."}, "notes": ["HSE06's band edges were sought on its k-mesh, at points where the ground state's bands lie at or near their edges, and where its own levels pointed to a narrower gap. So a place that symmetry doesn't fix is usually taken from those bands, and is only rough.", "Coordinates of k are in the reciprocal axes of the conventional cell."], "structure": {"cell": {"a": 6.77, "b": 7.818, "c": 12.769, "alpha": 81.12, "beta": 84.92, "gamma": 89.97}, "sites": [["Mg", "2i", 0.1328, 0.1996, 0.1997], ["Mg", "2i", 0.2493, 0.3747, 0.4985], ["In", "2i", 0.1392, 0.6997, 0.2011], ["In", "2i", 0.2401, 0.8755, 0.5002], ["In", "2i", 0.3699, 0.046, 0.8014], ["In", "2i", 0.3697, 0.5554, 0.7974], ["S", "2i", 0.0988, 0.6478, 0.3945], ["S", "2i", 0.105, 0.154, 0.3918], ["S", "2i", 0.1837, 0.7798, 0.879], ["S", "2i", 0.1865, 0.2815, 0.8785], ["S", "2i", 0.3103, 0.9723, 0.1202], ["S", "2i", 0.3121, 0.467, 0.1217], ["S", "2i", 0.3986, 0.5981, 0.6036], ["S", "2i", 0.4009, 0.1008, 0.6062]], "relaxed_in": "r²SCAN+rVV10", "starting_structure": "a calculated one from the Alexandria database"}, "values": {"band_gap_eV": 2.66, "gap_type": "indirect", "valence_top_at": "near k = (0.43, 0, 0.33)", "conduction_bottom_at": "Γ", "least_direct_gap_eV": 2.79, "least_direct_gap_at": "Γ", "band_gap_with_spin_orbit_eV": 2.66}, "ground_state": {"method": "r²SCAN+rVV10", "program": "dft", "energy_above_hull_meV_per_atom": 24, "band_gap_eV": 2.13, "magnetic_order": "none"}, "notes_on_the_results": {"notes": ["Spin–orbit coupling doesn't change the gap in r²SCAN on this structure, and so is taken not to change HSE06's.", "The remaining notes are on the crystal's structure and ground state.", "The crystal lies 24 meV per atom above another structure of this formula, one from the Materials Project in space group Fd-3m."]}, "run_times": {"this_property": ["HSE06 single point with band energies (28 atoms, 18 k-points, bands at 9 k-points): 29 s on 32 vCPUs (AMD EPYC).", "r²SCAN single point, 2 runs (28 atoms): 9 s (18 k-points) and 21 s (60 k-points) on 16 vCPUs (Intel Xeon).", "r²SCAN single point with band energies, 3 runs (28 atoms, 18 k-points): from 8 s (bands at 15 k-points) to 24 s (bands at 59 k-points) on 16 vCPUs (AMD EPYC), summing to 49 s.", "r²SCAN+SOC single point with band energies (28 atoms, 18 k-points, with a search for the band edges over many further k-points): 68 s on 16 vCPUs (Intel Xeon).", "Together these used 55 vCPU-minutes.", "Of these, the runs added for a study of the band edges with spin–orbit coupling (methods run: r²SCAN, r²SCAN+SOC) used 39 vCPU-minutes.", "A calculation may also rest on runs that weren't added for it."]}}